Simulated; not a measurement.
{"property": "core-level binding energies and their shifts (XPS)", "surface": "Ir(111), with a quarter layer of O in fcc hollows (2×2)", "species": "SiMe3(NMe2) ((dimethylamino)trimethylsilane), adsorbed whole. 1 of its H is bonded to 1 Ir of the surface.", "structure_from": "r²SCAN+rVV10 in our DFT code relaxed it, after a search with a learned potential. It's the lowest structure found in which the adsorbate stays whole, but the search also met a lower product of a reaction. In that functional it lies at -1.37 eV from the clean slab and the free adsorbate.", "series": ["Core levels after adsorption of trimethylsilyl compounds, Me3SiX, on Ir(111), with a quarter layer of O in fcc hollows (2×2), changing the group X", "Core levels after adsorption of SiMe3(NMe2) on metals with adsorbed O, changing the metal, with its usual cover of O"], "slab": "The slab was cut from the bulk crystal, with 4 atomic layers. The lowest 2 are held at the bulk's places. Here its cell has 64 Ir, 4 O, Si, 5 C, 15 H and N in all, on 1.02 nm², which makes 0.98 of the added species per nm².", "definition": "A binding energy is the energy that takes one electron out of that atom's core shell, with the other electrons relaxed and the nuclei held, as in the main line of an X-ray photoelectron spectrum (XPS). It counts from the Fermi level. For a shift from a gas, the clean face's work function is added. A shift is this line less the other, so that a positive one is a higher binding energy. Its initial-state part is the change in the depth of the shell's Kohn–Sham level without a hole, and its final-state part is the rest, which is negative where the hole is better screened. Satellites, multiplets and vibrations are left out.", "method": "Plane-wave PAW DFT in VASP 6.6.1, in r²SCAN, RPBE and PBEsol, all on that one structure, with a cutoff of 450 eV, real-space projectors, Gaussian smearing of 0.15 eV, a shifted 3×3 mesh, and the Coulomb kernel cut off across the vacuum. The PAW files are Ir, O, Si_GW, C, H and N_GW. Each energy is the difference of two self-consistent total energies, with and without the hole (ΔSCF). The hole is spherical and has no spin, and the rest of the core is frozen. The runs have no spin. The electron goes to the Fermi level. Our own classical correction, for a charge and its mirror image with the calculated dipole, takes out the repulsion of the hole's periodic images. Charges are Bader's, from critic2, and count the hole's own. They're only a rough guide to a shift, since a hole makes its atom's basin swell, and the border between two atoms of one element moves easily. So a species' gain of Bader electrons overstates what the hole draws from the slab, most of all where its atom is bonded to the surface. A bond here is a distance within about 0.4 Å of the sum of two covalent radii.", "scale": "The calculation gives only differences, so each functional is made to match one measured line of each element, which no shift depends on: Si 2p3/2 at 107.1 eV in SiH4 gas (our estimate from the 107.3 eV that Ozaki et al., 2016 give for Si 2p, which we take for the doublet's centre); N 1s at 405.52 eV in NH3 gas (as given by Jana and Herbert, 2023); C 1s at 290.84 eV in CH4 gas (as given by Wang and Chong, 2025); Ir 4f7/2 at 60.8 eV from the Fermi level in iridium (as given by the X-Ray Data Booklet).", "known_errors": "Our lab check was on faces of metals, clean and with atoms or small molecules. r²SCAN missed 19 measured shifts of the substrate's own top atoms by 0.07 eV on average, or 20% of their mean size (RPBE by 0.06 eV and PBEsol by 0.06 eV), and by 0.1 at most, and had the right sign in 15 of the 15 of 0.2 eV or more. It missed 34 binding energies by 0.20 eV on average, or 0.05% (RPBE by 0.26 eV and PBEsol by 0.27 eV), and by 0.7 at most. In a change of those from one species or surface to another it missed by 0.29 eV, or 23% of the changes' mean size. That met our own marks. It had no case like this one, with such a species on this sort of substrate, so these values' errors may be larger. On the molecules by which we chose the PAW files, r²SCAN's shifts differed on average from those of all-electron PySCF, whose whole core relaxes, by 0.18 eV for Si (7%; 6 molecules; 0.11 eV in the final-state part alone), 0.04 eV for N (1%; 8 molecules; 0.02 eV in the final-state part alone) and 0.05 eV for C (1%; 10 molecules; 0.03 eV in the final-state part alone). No all-electron calculation has tested the frozen core of Ir. In tests on Al, Cu or Ru, a line moved by 0.02 eV on average and 0.07 at most with the holes twice as far apart, at the same coverage (6 holes, in PBEsol); by 0.01 eV on average and 0.02 at most with a finer k-mesh (6 holes, in PBEsol); by 0.04 eV on average and 0.14 at most with a cutoff of 600 eV and exact projectors (6 holes, in r²SCAN). At the top of a tall species the holes' distance moved one by 0.11 eV. No thicker slab of a metal was tested. No shift of a surface species from a free molecule was checked against measurements, and such a one also has the error of the face's vacuum level. The lines are for this coverage, and include the field of the species in the other cells. In three PBEsol tests outside metals, a quarter of the coverage moved a line by 0.14 to 0.37 eV, or 14 to 27% of the species' change to the vacuum level. A line also depends on its structure: bonds 0.02 Å shorter moved one molecule's Hf 4f by 0.22 eV.", "substrate": {"about": "Its own lines are of a hole in a supercell of 64 atoms of the bulk crystal, at the slab's calculated lattice. The scales' crystals have lattices of their own, so even a pure metal's line can differ a little from the one that sets its scale.", "binding_energy_eV": {"Ir 4f7/2": {"r²SCAN": 60.81, "RPBE": 60.81, "PBEsol": 60.81}}, "clean_face's_work_function_eV": {"r²SCAN": 5.71, "RPBE": 5.47, "PBEsol": 5.73}, "work_function_with_the_species_in_r²SCAN_eV": 4.35}, "lines": [{"line": "Si 2p3/2", "atom": "Si1", "which_is": "Si in SiMe3(NMe2), bonded to N and 3 C", "atoms_like_it_with_itself": 1, "bond_lengths_ang": {"N": [1.78], "C": [1.86, 1.86, 1.87]}, "height_over_the_clean_face's_outermost_heavy_atom_ang": 3.1, "doubt": "With a hole in every cell the work function is under 2 eV, so the species probably draws too many electrons. In one such test, putting the holes twice as far apart cut those by 30%, and the line by 0.11 eV.", "binding_energy_eV": {"r²SCAN": 100.4, "RPBE": 100.48, "PBEsol": 100.4}, "shifts": [{"from": "free SiMe3(NMe2)'s Si bonded to N and 3 C", "eV": {"r²SCAN": 0.26, "RPBE": 0.16, "PBEsol": 0.27}, "initial-state_part_in_r²SCAN_eV": 1.78, "final-state_part_in_r²SCAN_eV": -1.52}], "in_r²SCAN": {"bader_charge_without_and_with_the_hole_e": [2.85, 2.16], "species'_gain_of_bader_electrons_with_the_hole": 0.42, "correction_for_the_hole's_images_already_included_eV": -0.24}}, {"line": "N 1s", "atom": "N2", "which_is": "N in SiMe3(NMe2), bonded to 2 C and Si", "atoms_like_it_with_itself": 1, "bond_lengths_ang": {"C": [1.38, 1.46], "Si": [1.78]}, "height_over_the_clean_face's_outermost_heavy_atom_ang": 2.5, "binding_energy_eV": {"r²SCAN": 398.09, "RPBE": 398.15, "PBEsol": 398.24}, "shifts": [{"from": "free SiMe3(NMe2)'s N bonded to 2 C and Si", "eV": {"r²SCAN": 0.07, "RPBE": -0.07, "PBEsol": 0.09}, "initial-state_part_in_r²SCAN_eV": 2.67, "final-state_part_in_r²SCAN_eV": -2.6}], "in_r²SCAN": {"bader_charge_without_and_with_the_hole_e": [-1.52, -1.35], "species'_gain_of_bader_electrons_with_the_hole": 0.51, "correction_for_the_hole's_images_already_included_eV": -0.1}}, {"line": "C 1s", "atom": "C3", "which_is": "C in SiMe3(NMe2), bonded to 3 H and N", "atoms_like_it_with_itself": 1, "bond_lengths_ang": {"H": [1.09, 1.09, 1.1], "N": [1.46]}, "height_over_the_clean_face's_outermost_heavy_atom_ang": 2.7, "binding_energy_eV": {"r²SCAN": 285.29, "RPBE": 285.37, "PBEsol": 285.29}, "shifts": [{"from": "free SiMe3(NMe2)'s C bonded to 3 H and N", "eV": {"r²SCAN": -0.16, "RPBE": -0.25, "PBEsol": -0.12}, "initial-state_part_in_r²SCAN_eV": 1.7, "final-state_part_in_r²SCAN_eV": -1.86}], "in_r²SCAN": {"bader_charge_without_and_with_the_hole_e": [0.37, -0.75], "species'_gain_of_bader_electrons_with_the_hole": 0.43, "correction_for_the_hole's_images_already_included_eV": -0.14}}, {"line": "C 1s", "atom": "C4", "which_is": "C in SiMe3(NMe2), bonded to 3 H and N", "atoms_like_it_with_itself": 1, "bond_lengths_ang": {"H": [1.09, 1.09, 1.24], "N": [1.38]}, "height_over_the_clean_face's_outermost_heavy_atom_ang": 1.8, "binding_energy_eV": {"r²SCAN": 284.71, "RPBE": 284.71, "PBEsol": 284.71}, "shifts": [{"from": "free SiMe3(NMe2)'s C bonded to 3 H and N", "eV": {"r²SCAN": -0.74, "RPBE": -0.91, "PBEsol": -0.7}, "initial-state_part_in_r²SCAN_eV": 2.5, "final-state_part_in_r²SCAN_eV": -3.24}], "in_r²SCAN": {"bader_charge_without_and_with_the_hole_e": [0.5, -0.69], "species'_gain_of_bader_electrons_with_the_hole": 0.62, "correction_for_the_hole's_images_already_included_eV": -0.01}}, {"line": "C 1s", "atom": "C5", "which_is": "C in SiMe3(NMe2), bonded to 3 H and Si", "atoms_like_it_with_itself": 3, "bond_lengths_ang": {"H": [1.09, 1.09, 1.09], "Si": [1.86]}, "height_over_the_clean_face's_outermost_heavy_atom_ang": 2.7, "binding_energy_eV": {"r²SCAN": 283.79, "RPBE": 283.93, "PBEsol": 283.85}, "shifts": [{"from": "free SiMe3(NMe2)'s C bonded to 3 H and Si", "eV": {"r²SCAN": -0.17, "RPBE": -0.25, "PBEsol": -0.15}, "initial-state_part_in_r²SCAN_eV": 1.4, "final-state_part_in_r²SCAN_eV": -1.57}], "in_r²SCAN": {"bader_charge_without_and_with_the_hole_e": [-0.8, -1.43], "species'_gain_of_bader_electrons_with_the_hole": 0.37, "range_of_the_like_atoms'_initial-state_shifts_from_this_one_eV": [-0.11, 0.15], "correction_for_the_hole's_images_already_included_eV": -0.2}}, {"line": "Ir 4f7/2", "atom": "Ir6", "which_is": "surface Ir bonded to H and 9 Ir", "atoms_like_it_with_itself": 1, "bond_lengths_ang": {"H": [1.79], "Ir": "2.70 to 2.72"}, "height_over_the_clean_face's_outermost_heavy_atom_ang": -1.2, "binding_energy_eV": {"r²SCAN": 60.33, "RPBE": 60.33, "PBEsol": 60.35}, "shifts": [{"from": "the substrate's own line", "eV": {"r²SCAN": -0.48, "RPBE": -0.48, "PBEsol": -0.46}, "initial-state_part_in_r²SCAN_eV": -0.55, "final-state_part_in_r²SCAN_eV": 0.07}], "in_r²SCAN": {"bader_charge_without_and_with_the_hole_e": [-0.04, -0.2], "correction_for_the_hole's_images_already_included_eV": 0.0}}], "agreement_of_the_functionals": {"shifts_whose_sign_they_agree_on": 5, "shifts_whose_sign_they_disagree_on": 0, "other_shifts_within_0.1_eV_of_zero_in_one_or_more": 1, "their_mean_span": "0.12 eV, or 39% of the shifts' mean size"}, "clean_face's_top_atoms'_binding_energies_in_r²SCAN_eV": ["Ir bonded to O and 9 Ir, 1.2 Å deep: 60.71", "Ir bonded to 9 Ir, 1.3 Å deep: 60.08", "Ir bonded to 12 Ir, 3.4 Å deep: 60.88"], "structure": {"about": "In Å, with z along the outward normal. The atoms with lines are numbered, and the rest of the species and the slab's nearest atoms follow.", "cell_ang": [[10.844, 0.0, 0.0], [-5.422, 9.391, 0.0], [0.0, 0.0, 24.0]], "atoms": ["Si1 0.00 0.00 0.00", "N2 -0.06 -1.66 -0.63", "C3 -1.27 -2.45 -0.46", "C4 0.93 -2.27 -1.36", "C5 1.65 0.73 -0.44", "Ir6 0.74 -2.35 -4.35", "C -0.19 -0.16 1.85", "H 0.61 -0.77 2.28", "H -0.16 0.82 2.32", "H -1.15 -0.62 2.13", "H 1.69 1.75 -0.07", "H 1.80 0.77 -1.52", "H 2.49 0.18 -0.01", "C -1.39 1.04 -0.67", "H -1.19 1.35 -1.70", "H -1.49 1.95 -0.06", "H -2.35 0.53 -0.66", "H 1.89 -1.76 -1.34", "H 0.65 -2.23 -2.57", "H 1.01 -3.35 -1.23", "H -2.01 -1.90 0.11", "H -1.05 -3.39 0.05", "H -1.71 -2.69 -1.44", "O 3.45 -0.79 -3.10", "O -1.97 -0.79 -3.12", "Ir 2.09 -1.58 -6.56", "Ir 0.74 -3.92 -6.55", "Ir -0.61 -1.58 -6.56", "Ir 2.04 0.03 -4.33", "Ir 3.46 -2.42 -4.32", "Ir -0.68 -4.68 -4.32", "Ir -1.98 -2.43 -4.32", "Ir -0.56 0.03 -4.33", "Ir 2.15 -4.68 -4.32", "O 0.74 -5.48 -3.10", "Ir -1.97 2.34 -4.39", "Ir 0.74 2.28 -4.32", "O 0.74 3.90 -3.10"]}, "run_times": ["the ground state of a slab in VASP, in PBEsol and then RPBE and then r²SCAN (90 atoms): 1,879 s on 16 vCPUs (AMD EPYC).", "a core hole of a slab in VASP, in PBEsol and then RPBE and then r²SCAN, 6 runs (90 atoms): 2,236 to 3,331 s each on 16 vCPUs (AMD EPYC)."]}